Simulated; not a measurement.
{"formula": "Sc2CF2", "space_group": "P-3m1", "property": "point defect", "of": {"defect": "C on F's site"}, "method": {"name": "DD-RSH-CAM supercell at one k-point, with the atoms held where r²SCAN+rVV10 left them after a search in PBEsol, and corrected for its size", "program": "VASP 6.6.1, with our DFT code for the band gap and the permittivities, and pydefect 0.10.1 for the correction"}, "notes": ["Charges from +3 to −3 were calculated, in a supercell of 90 atoms whose images lie 9.9 Å apart. There, at one mean-value k-point, away from Γ, VASP relaxed 24 defect structures with PBEsol, and then, with r²SCAN+rVV10, the best at each charge that the defect held. A relaxation stops, often at its first step in the second functional, once it is predicted to gain under 4 meV more in the first or 8 meV in the second, and that gain is counted. One that runs out of steps may have up to 50 meV left. The size correction (after Kumagai and Oba) uses a static permittivity of 10 to 31 by axis.", "Only the nearest neighbours are listed, so longer bonds may be left out.", "The remaining notes are on the crystal's structure and ground state.", "The gap in r²SCAN+rVV10 is typically 20 to 30% too narrow, by our tests."], "caution": "Some of these results are doubtful; see the notes after them.", "structure": {"cell": {"a": 3.302, "c": 6.435}, "sites": [["Sc", "2d", "1/3", "2/3", 0.1954], ["C", "1a", 0, 0, 0], ["F", "2d", "1/3", "2/3", 0.6367]], "relaxed_in": "r²SCAN+rVV10", "starting_structure": "a calculated one from the Open Quantum Materials Database"}, "values": {"host_band_gap_eV": 2.2, "stable_charges": null, "transition_levels": [{"charges": "+3/+2", "above_valence_band_eV": 1.13, "below_conduction_band_eV": 1.07}, {"charges": "+2/+1", "above_valence_band_eV": 1.22, "below_conduction_band_eV": 0.99}, {"charges": "+1/-3", "above_valence_band_eV": null, "below_conduction_band_eV": null}]}, "ground_state": {"method": "r²SCAN+rVV10", "program": "our DFT code", "energy_above_hull_meV_per_atom": 0, "magnetic_order": "none"}, "notes_on_the_results": {"notes": ["VASP then ran DD-RSH-CAM on six of the defect's structures and on the perfect cell, with the atoms held. Those are the states that were stable in r²SCAN or might become so, and the hybrid hasn't tested any other charge. The valence-band top is the perfect cell's highest level, moved by r²SCAN's step from its k-point to the true top, and the gap of 2.2 eV is DD-RSH-CAM's by our DFT code. DD-RSH-CAM's share of exact exchange falls from 100% at short range to 15% at long range, which is the inverse of the crystal's electronic permittivity, and is half way between at 0.3 Å.", "As the Fermi level rises through the gap, the defect's charge seems to go from +3 to +2, then +1, then −3. (+3/+2) lies 1.13 eV above the valence-band top and 1.07 eV below the conduction-band bottom. (+2/+1) lies 1.22 eV above the valence-band top and 0.99 eV below the conduction-band bottom. (+1/−3) isn't settled: at a charge of 0, not every starting structure settled in the search for a distortion that traps its electron. The charge of −3 may not be stable at all, since the state at a charge of 0 may lie lower.", "Counting from the valence-band top, the study from r²SCAN+rVV10's energies, in HSE06's gap of 1.9 eV, has (+3/+2) at 0.81 eV; (+2/+1) at 0.90 eV; (+1/−3) unsettled at 1.47 eV. That puts (+3/+2) 1.05 eV and (+2/+1) 0.95 eV below HSE06's conduction-band bottom.", "At a charge of −3, it has 4 Sc at 2.11 to 2.20 Å and 3 F at 2.71 Å, where F had 3 Sc at 2.19 Å and 3 F at 2.59 Å. At a charge of +1, it has 2 C at 1.59 Å and 3 Sc at 2.02 to 2.25 Å, where F had 3 Sc at 2.19 Å and 3 F at 2.59 Å (of which 3 F are now 3.48 to 3.87 Å away), and lies 1.7 Å off the site. At a charge of +2, with one unpaired electron and 42% of the atoms' spin on one C and one Sc, it has 2 C at 1.53 Å and 3 Sc at 2.07 to 2.29 Å, where F had 3 Sc at 2.19 Å and 3 F at 2.59 Å (of which 3 F are now 3.56 to 3.92 Å away), and lies 1.8 Å off the site. At a charge of +3, it has 2 C at 1.49 Å and 3 Sc at 2.15 to 2.32 Å, where F had 3 Sc at 2.19 Å and 3 F at 2.59 Å (of which 3 F are now 3.65 to 3.90 Å away), and lies 1.9 Å off the site.", "Not every starting structure settled in the search for a distortion that traps an electron at a charge of +1, so a lower state at a charge of 0 may have been missed.", "These further numbers aren't settled. By DD-RSH-CAM's own states, at +3, +2, +1, −1, −2 and −3, (+1/−3) lies 0.38 eV below the conduction-band bottom.", "The charge +2 is stable by only 0.05 eV, which is within this method's error, so it may not be stable at all. In our tests on seven alkali halides, DD-RSH-CAM's gap was within 0.45 eV of the measured one in five, and 0.8 and 1.3 eV too wide in the two fluorides. So this gap may be too wide, and levels may lie nearer one edge or both than is given."], "on_the_method": {"known_error": "This sort of defect wasn't checked systematically, but donors' levels deeper than 0.1 eV were 0.4 eV from measured ones on average, and anion vacancies' 0.2 eV."}}, "run_times": {"this_property": ["Our DFT code, r²SCAN DFPT permittivity and Born charges with their ground state (5 atoms, 288 k-points, further k-points of its own for the field's response): 26 s on 4 vCPUs (AMD EPYC).", "Our DFT code, RPA@r²SCAN dielectric matrix at one q-point with its ground state (5 atoms, 9 k-points, 545 empty bands, 150 eV screening cutoff): 4 s on 4 vCPUs (AMD EPYC).", "Our DFT code, DD-RSH-CAM single point (5 atoms, 288 k-points): 28 s on 16 vCPUs (Intel Xeon).", "Our DFT code, DD-RSH-CAM's screened stand-in single point with band energies (5 atoms, 288 k-points, bands at 1 k-point): 14 s on 16 vCPUs (AMD EPYC).", "Our DFT code, r²SCAN single point, 2 runs (5 atoms): 3 s (726 k-points) and 4 s (196 k-points) on 4 vCPUs (AMD EPYC).", "Our DFT code, r²SCAN single point with band energies, 2 runs (5 atoms, 196 k-points): 3 s (bands at 132 k-points) and 4 s (bands at 22 k-points) on 4 vCPUs (AMD EPYC).", "Our DFT code, HSE06 single point with band energies (5 atoms, 288 k-points, bands at 1 k-point): 20 s on 16 vCPUs (Intel Xeon).", "Our DFT code, r²SCAN single point with band energies (5 atoms, 375 k-points, bands at 4 k-points): 6 s on 4 vCPUs (Intel Xeon).", "Our DFT code, r²SCAN DFPT Γ-point phonons, permittivity and Born charges with their ground state (5 atoms, 288 k-points, further k-points of its own for the field's response): 47 s on 4 vCPUs (Intel Xeon).", "pydefect, finite-size charge corrections, 33 runs: 2 to 4 s each on 4 vCPUs, summing to 88 s.", "Its runs, timed or not, include those on the perfect crystal, and the semilocal search for the defect's structures."]}}